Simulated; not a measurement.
{"formula": "Sr6CaMg5", "space_group": "Cmmm", "property": "Bader charges", "method": {"name": "r²SCAN, with Bader's analysis of the density", "program": "our DFT code", "known_error": "In our tests on over 100 crystals, our DFT code's and VASP's mean charges of an element differed by 0.01 e in the median, and by about 0.3 e at most, in perchlorates, where our DFT code's match a calculation with all the electrons."}, "notes": ["Sites are numbered by element in the order of the structure's list, and are given only where an element's atoms differ by 0.05 e or more.", "A Bader charge is not an oxidation state: in a salt it's usually smaller, and in an alloy it also counts how the atoms share the space.", "Our own script averages the atoms' charges, and gives any maximum of the density on a bond between two like atoms of a non-metal or metalloid to those atoms.", "Electrons between the atoms, as in an electride, count as an atom's unless the density has a maximum there."], "structure": {"cell": {"a": 6.004, "b": 18, "c": 8.631}, "sites": [["Sr", "4k", 0, 0, 0.2675], ["Sr", "8n", 0, 0.3271, 0.2566], ["Ca", "2b", 0.5, 0, 0], ["Mg", "2c", 0.5, 0, 0.5], ["Mg", "4i", 0, 0.1568, 0], ["Mg", "4j", 0, 0.1657, 0.5]], "relaxed_in": "r²SCAN", "starting_structure": "a calculated one from the Alexandria database"}, "values": {"mean_charges_e": {"Sr": 1.11, "Ca": 0.61, "Mg": -1.45}, "charges_of_unlike_sites_e": {"Mg1": -1.59, "Mg2": -1.6, "Mg3": -1.22}, "mean_basin_volumes_Å3": {"Sr": 26.8, "Ca": 30.7, "Mg": 55.0}}, "ground_state": {"method": "r²SCAN", "program": "our DFT code", "energy_above_hull_meV_per_atom": 57, "magnetic_order": "none"}, "run_times": {"this_property": ["Our DFT code, r²SCAN single point with Bader charges (12 atoms, 192 k-points): 16 s on 16 vCPUs (AMD EPYC)."]}}